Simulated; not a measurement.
{"formula": "Sr4PaNp3N8", "space_group": "R-3m", "property": "plasma frequency and Fermi velocity", "method": {"name": "r²SCAN", "program": "The DFT code and BoltzTraP2 26.3.1", "known_error": "In our tests on 28 metals, its plasma frequencies missed the measured ones by 13% in the median and were mostly too high, most of all in the magnets Fe and FeSn, at 1.7 and 2.6 times the measured."}, "notes": ["BoltzTraP2 interpolated the bands from 85 irreducible k-points. The sums over the Fermi surface are at 300 K, without spin–orbit coupling. The plasma frequency is Drude's, unscreened. All electrons are taken to have one mean free path λ, which isn't calculated. Correlations that make electrons heavier are left out.", "In reality an actinide's 5f bands are much changed by spin–orbit coupling and by correlation, which are left out, so these figures are only a rough guide wherever those bands reach the Fermi level.", "These are the figures of the magnetic order that is given, and can change much with that order.", "The remaining notes are on the crystal's structure and ground state.", "Few compounds of Pa have been made, so a missing competing phase is likelier than usual.", "A partly filled 5f shell has several states in r²SCAN, and a calculation can end in one that is up to 0.1 eV per atom above the lowest, with another gap and another ranking of the magnetic orders. In our tests, r²SCAN's volumes for metals with moments on uranium, plutonium or americium ran from 6% too small to 15% too large.", "The ground state's moments on neptunium are the spins alone, without the orbital moments that spin–orbit coupling brings. The real moments on neptunium, and their order, may be quite different, and in many such metals they vanish.", "DFT can miss strong correlation in the 5f bands of protactinium and neptunium, so the real states at the Fermi level may be quite different.", "r²SCAN can give a metal moments that are too large, or that the real one lacks, and can choose the wrong order."], "structure": {"cell": {"a": 7.174, "c": 18.037}, "sites": [["Sr", "3a", 0, 0, 0], ["Sr", "9e", 0.5, 0, 0], ["Pa", "3b", 0, 0, 0.5], ["Np", "9d", 0.5, 0, 0.5], ["N", "6c", 0, 0, 0.2327], ["N", "18h", 0.1619, 0.8381, 0.5686]], "relaxed_in": "r²SCAN", "starting_structure": "a calculated one from the Alexandria database"}, "values": {"plasma_frequency_eV": 1.25, "rms_fermi_velocity_1e5_m_per_s": 2.02, "resistivity_times_mean_free_path_1e-16_ohm_m2": 67.0, "lowest_plasma_frequency_eV": 1.07, "highest_plasma_frequency_eV": 1.33, "resistivity_times_mean_free_path_along_best_axis_1e-16_ohm_m2": 55.6, "resistivity_times_mean_free_path_along_worst_axis_1e-16_ohm_m2": 114, "spin_polarisation_of_current_percent": 100}, "ground_state": {"method": "r²SCAN", "program": "dft", "energy_above_hull_meV_per_atom": 5, "magnetic_order": "ferromagnetic"}, "notes_on_the_results": {"notes": ["The plasma frequency is 1.33 eV in the ab plane and 1.07 along c, with a root mean square of 1.25.", "The resistivity times λ is 55.6 × 10⁻¹⁶ Ω m² in the ab plane and 114 along c, with a harmonic mean of 67.0.", "The mean plasma frequency is 1.25 eV for the majority spin and 0.06 eV for the minority spin, which add in squares. In these sums the two spins have 0.24 and 0.00 states per eV and atom. With one relaxation time, the current's spin polarisation is 100%, in favour of the majority spin.", "The remaining notes are on the crystal's structure and ground state.", "Spin–orbit coupling takes the ground state's density of states at the Fermi level from 0.24 to 0.32 per eV per atom."]}, "run_times": {"this_property": ["r²SCAN single point with band energies, 3 runs (16 atoms, 1,024 k-points, spin-polarised): from 82 s (bands at 320 k-points) to 2.3 min (bands at 44 k-points) on 16 vCPUs, summing to 5.5 min.", "BoltzTraP2, band interpolation and Boltzmann transport, 2 runs (16 atoms, 11 bands): 3 s (44 irreducible k-points) and 5 s (85 irreducible k-points) on 4 vCPUs (AMD EPYC).", "Together these used 89 vCPU-minutes."]}}